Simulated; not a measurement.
{"film": "Ni", "face": "Ni(111)", "precursor": "NiCp(NO)", "co_reactants": ["H2"], "abbreviations": {"CpH": "cyclopentadiene, C5H6", "Cp": "cyclopentadienyl, C5H5"}, "about": "A calculated cycle of thermal atomic layer deposition (ALD), in growth on one face of the film itself, so it says nothing of nucleation on another material. Its values are calculated, and use a measurement only where they say so. The precursor and the process may never have been tried, and volatility wasn't calculated. * marks an adsorbed species, (g) a gas and (s) a solid. Formulas show which atoms are joined, and no multiple bonds.", "caveat": "In rev-vdW-DF2's tests of this slab with Cl, CO and an adatom, a finer k-mesh than the energies' moved an energy of adsorption by up to 0.01 eV (0.8%), a wider cell (where the site was the same) by 0.007 eV (0.4%), and more held layers by 0.01 eV (0.6%), where the percentages are of those energies' mean size. r²SCAN+rVV10 makes the clean slab a stronger magnet than rev-vdW-DF2 does (0.81 μB an atom against 0.65), and can stand apart on it: counted from CH₄ and H₂, it puts a C atom 0.48 eV higher, against at most 0.13 on the pure metals without spin.", "series": ["Thermal ALD on Ni(111) with H2, in which the metal's precursor changes", "Thermal ALD on Ni(111) from NiCp(NO), in which the co-reactant changes", "Thermal ALD from NiCp(NO) and H2, in which the film or its face changes"], "conditions": "NiCp(NO) at 10 Pa for 2 s, then H2 at 100 Pa for 10 s, each followed by 5 s in vacuum.", "method": {"slab": "The slab was cut from the crystal at rev-vdW-DF2's lattice (a = 3.497 Å), and is 6.1 Å thick, with its lowest 50% of atoms held. It's a magnet in rev-vdW-DF2, with up to 0.7 μB on an atom, and the learned potentials that proposed its structures take no spin.", "dft": "Plane-wave PAW DFT in our DFT code. Each adsorbed fragment and each step was calculated alone on a slab about 11 to 14 Å wide. Learned potentials proposed poses and paths, and rev-vdW-DF2 gave the structures and the adsorbates' harmonic vibrations. r²SCAN+rVV10, optB88-vdW and RPBE are single points on those. optB88-vdW is close kin to rev-vdW-DF2, so their agreement shows little. RPBE has no dispersion, and can leave a molecule unbound on those structures, which acts as a false barrier to its landing, so its kinetics means little for bulky precursors.", "network": "The steps were listed by rule: the loss of each ligand, the scissions of small fragments, chosen transfers of H and of ligands, and the ways to volatile products. A step outside that list may be faster. A metal complex or silane that any of our cycles doses is taken only in the pose in which it lands, even where a step makes it on the face. Some have a form that is lower by 0.2 to about 2 eV, so such a step can be far too slow. A larger ligand breaks down only by the one or two routes that a rough search with the learned potential PET-MAD found easiest, and takes H in one order. That choice matters: for one Ru precursor, adding other cycles' carbon fragments cut the growth 7 to 600 times, and the precursor's own deposition thousands of times.", "rates": "Harmonic transition-state theory, on the adsorbates' own modes less a saddle's lowest, with those under 50 cm⁻¹ raised to that, and ideal gases with their full entropy. There's no tunnelling, and equivalent paths count once. Diffusion and a molecule's landing in its adsorbed state are assumed to have no barrier. An atom joins or leaves a solid, with no barrier, as a bare adatom. On a flat face a lone one usually lies well above the solid, so the last ligand may leave more easily at a real step or island. A metal atom can also do so with one of the face's O, as at a kink, and in a further run with one halogen. Either can give etching, which may or may not be real. Where DFT's layers of a compound film's own elements, or of Al or Zn, gather into islands, atoms also pass straight between those and the solids, which can speed etching as well as growth, though a step's values are a lone adatom's. Other atoms first have to leave theirs.", "simulation": "Our own mean-field rate equations, with 15 sites a nm² and nothing fitted to measurements, ran from the clean face for up to 100 cycles. Residues can go on building up for thousands, so even a growth that isn't marked as still changing may later fall, or stop. By-products never return, one with a metal, Si or B but no C or H leaves no faster than its vapour pressure in that functional allows (where it isn't also a reactant, and the calculated solids and 100 Pa of O2 can make it up; RPBE's is often many powers of ten above the others', and can give false etching), and the face keeps its structure. In a cycle, residues stay on top and block the face, and a solid that their chemical potentials favour is only noted. The precursor was also run by itself, on the steps that all its cycles on this face share, and once more with its metal's carbides, nitrides, oxides and phosphides free to grow and one atomic layer of the film within reach. Any carbon of its own can also become graphite, with no barrier, in a third such run, and in no other. In those three its own O, and its N except on a nitride, are crowded as its other fragments are. No other solid has a surface of its own, so the model can miss the growth of an oxide that ends a real window. The cycles ended sooner only where they repeated exactly, or were very slow to integrate. Any others are marked as still changing if their deposit varied by over 5% plus 0.005 atoms a nm² in the last 30, unless they swing. A swing's mean can depend on the time steps. Bare foreign adatoms that are under 1e-20 a site name no solid, unless the face also holds islands of them, or bare carbon chains.", "crowding": "A fragment's binding weakens as in DFT's layers of it, or of one with the same two or more atoms other than H, and steeply beyond the densest, which a small cell can make too sharp for a large ligand. Any other, and NH3, is raised by the layer's spreading pressure times its van der Waals footprint, and if it's volatile by at most its binding. Any attraction in DFT's layers is left out, unless single atoms gather into islands. A gas with a calculated vapour pressure counts as volatile above 1e-4 Pa, a sharp switch that can itself start or stop the growth. Only this cycle's own layers lend their curves, so another cycle on this face may crowd the same fragment differently. A molecule that may lie on top of the layer takes almost no room, so one that evaporates slowly can pile up past a layer. A metal complex's saddle is raised as its reactants are, and any other by the mean of its two sides. There are no hydrogen bonds between unlike species, so NH3 and H2O are hindered too much. In 5678 of our rev-vdW-DF2 calculations of a fragment or a saddle in a layer of another, made after this rule was chosen, the mean rise was 0.52 eV, and 0.80 eV by this rule, whose mean error was 0.50 eV (77% of the rises' mean size). 40% of those layers were of O, CO, Cl or F, and 75% on pure metals. A full layer can jam, since a step's products need their whole size in it, which can give a false lack of growth. Growth can be very sensitive to those sizes: making one residue 7% smaller cut one cycle's a hundredfold, and giving fragments that differ only in H their own sizes, in place of one, moved some onsets by over 200 K, in several functionals alike. The model also assumes that H crowds only H, that bare metal atoms crowd only each other, that a co-reactant's own O, N, halogen, Si, B, Al or Zn species crowd only each other (but for O beside a halide or oxide precursor), and that all the rest crowd each other. In DFT's layers those groups do crowd each other. The assumption stands in for a real layer's defects and for reactions on top of it, so the groups' amounts can add up to more than a real face holds. One further run has a single group. Where a layer was calculated in two cells, and its lone fragment binds more strongly in the wider one than in the narrower, that gain is left out, as is any smaller repulsion."}, "checks_against_measurements": ["This model missed our pass mark against published processes (70% of each outcome right, and temperatures within 50 K, better than guessing their median and 75% in order). So did an earlier version, whose cases guided its changes. It ran at its own doses, on flat faces, and is fitted to no case, but wasn't built blind to any. Growth counted, self-limited or not, at any temperature that the paper tried, unless one foreign solid stayed favoured. The figures are rev-vdW-DF2's. Its new cases are too few for a pass. Of 6 processes that grew the metal, it grew it in 3, but all of those are just old cases with one more dose. In 6 that grew an oxide or a nitride, it grew no metal, but nothing else either. For 7 precursors, its temperatures of decomposition were a mean 219 K from the published ones (42% of the absolute temperature; +162 K with its sign), or 120 K (23%; +40 K) if their carbon can become graphite, against 85 K for guessing their median. Many of the published ones are only upper bounds, and one is disputed. On the old cases, which are no test of the changes, it grew the metal in 19 of the 24 that did (RPBE in 4, and rev-vdW-DF2 in 2 if every adsorbate crowds every other), and wrongly in 3 of the 11 that didn't. It was off by 78 K (16%; +58 K) in 18 lowest reported temperatures of growth, against 47 K for guessing, and by 267 K (50%; +255 K) in 8 of decomposition, or 126 K (24%; +37 K) with graphite, against 86 K. Temperatures outside 50 to 650 °C count as those ends, and without graphite 9 of the 15 precursors didn't decompose below 650 °C. Most of the processes that grew the metal burn the ligands of Ru, Rh or Ir, and none confirms the model's growth from a chloride, or of a silicide or an aluminide.", "The model also missed our pass mark on published processes for Co, Cu, Ni, Pt, W and four nitrides, with no silicide or aluminide among them. They were listed beforehand, but the model was then changed after runs on closely related cycles, and a few weren't calculated. In rev-vdW-DF2 it grew the metal in 13 of 15 that did (7 if every adsorbate crowds every other, and 4 in RPBE), though two of those were only a Cu precursor's own decomposition. The count stayed at 13 until more of nitrogen's steps were added, which made it 14, but that came after these results had been seen, so the gain is no test. It grew the metal in just 2 of 12 more that had been set aside as poorer tests. It grew a conducting nitride in 2 of 10 that did, and only from 450 °C. Of 28 that gave an oxide, another nitride or nothing, it wrongly grew the conductor in 11 (4 with that crowding), and nothing in 14. With O₂ or O₃ as the only co-reactant, all 12 processes of Co, Cu, Ni and W really gave oxides, but it gave the metal in 7. It was off by a mean 122 K (23% of the absolute temperature; +89 K with its sign) in 11 lowest reported temperatures of growth, most of all on the nitrides, against 79 K for guessing their median. In 11 temperatures of decomposition, many only bounds and none on Cu or Ni, it was off by 264 K (51%; +264 K), or 135 K (26%; +84 K) with graphite, against 66 K. Those figures count as 650 °C the 2 that didn't grow below that, and the 7 that didn't decompose (1 with graphite).", "Against the tabulated enthalpies of 26 whole reactions of 12 precursors (halides, carbonyls and RuO₄), for each molecule of precursor, the mean absolute error was 1.57 eV (47% of the mean size) in rev-vdW-DF2, 1.59 (47%) in r²SCAN+rVV10, 1.94 (57%) in optB88-vdW and 1.76 (52%) in RPBE. Every one was too far uphill in every method, so the methods' spread doesn't show this error. VASP repeated three of them in all but RPBE, and was a further 0.05 to 0.36 eV uphill (2% to 13% of the error). In rev-vdW-DF2, 93 differences between them of over 0.3 eV (5.1 on average) were 15% off, and 95% had the right sign. So rev-vdW-DF2 missed our pass mark (0.5 eV and 15%). For 3 that burn two precursors' ligands, the mean absolute error was 5.53 eV (8.9% of the mean size) in rev-vdW-DF2, 4.46 (7.1%) in r²SCAN+rVV10, 5.67 (9.1%) in optB88-vdW and 4.88 (7.8%) in RPBE. So rev-vdW-DF2 missed our pass mark (the same).", "Against 15 barriers of small molecules on Ru, Rh, Ir and NiAl, derived from measurements (three are those of functionals that match molecular beams, one of them RPBE), the mean absolute error was 0.41 eV (46% of the mean size) in rev-vdW-DF2, 0.50 (55%) in r²SCAN+rVV10, 0.35 (39%) in optB88-vdW and 0.16 (18%) in RPBE. On average rev-vdW-DF2 put the 7 from the gas 0.56 eV (77%) too low, the 5 splittings on the surface 0.29 eV (31%) too low and the 3 recombinations 0.28 eV (22%) too high. In rev-vdW-DF2, 29 differences between them of over 0.2 eV (0.87 on average) were 58% off, and 86% had the right sign. So rev-vdW-DF2 missed our pass mark (0.2 eV and 25%, with differences under 50% off and 85% right in sign). RPBE met it. Trends between faces are barely tested. No measured case had a halogen, a precursor or a large ligand, or was on Mo or a silicide.", "Against 9 binding energies of H, O and small molecules on Ru, Rh and Ir, derived from measurements, the mean absolute error was 0.33 eV (29% of the mean size) in rev-vdW-DF2, 0.49 (43%) in r²SCAN+rVV10, 0.33 (29%) in optB88-vdW and 0.29 (25%) in RPBE. In rev-vdW-DF2, all of them were too strong. RPBE's error is mostly that of NH₃ and two alkanes, which it binds too weakly or not at all. In rev-vdW-DF2, 7 differences between them of over 0.2 eV (0.61 on average) were 25% off, and 100% had the right sign. So rev-vdW-DF2 missed our pass mark (0.2 eV and 25%, with differences under 50% off and 85% right in sign). Trends between faces are barely tested. No measured case had a halogen, a precursor or a large ligand, or was on Mo or a compound."], "this_network": {"fragments": 78, "steps": {"with a saddle": 106, "with an estimated top": 2}, "layers": 18}, "how_steps_are_given": "Each functional's list is the reaction energy and the barrier (electronic, in eV), and log10 of the rate constant per second at 200, 300 and 400 °C. All are for the bare face, and count from reactants that lie apart, so crowding changes them. A rate is the constant times each reactant's coverage, and a landing's is for one site at its dose's pressure. The bonds and the prefactor are rev-vdW-DF2's, and the prefactor goes with the electronic barrier at 300 °C. The lists of fastest steps rank only scissions, chosen transfers and desorption, and not additions or most other reverse steps, which may be faster.", "cycle": {"simulation": "rev-vdW-DF2's at 350 °C", "outcome": "self-limited growth", "its last cycle's balance for each Ni atom, to two figures, without traces but with side reactions, which an endless supply of gas can make huge": "NiCp(NO)(g) + 3.5 H2(g) → Ni(s) + 0.14 CpH(g) + 1.5 C2H4(g) + NO(g) + 1.3 CH4(g)", "route": "One closed route along that cycle's net flows, for one unit of Ni. Others run beside it, so its net reaction needn't be the balance.", "net": {"reaction": "NiCp(NO)(g) + 5/2 H2(g) → Ni(s) + 5/2 C2H4(g) + NO(g)", "electronic energy, and free energy at 200, 300 and 400 °C with each gas at 1 bar, in eV": {"rev-vdW-DF2": [0.91, 0.76, 0.67], "r²SCAN+rVV10": [0.61, 0.46, 0.37, 0.28], "optB88-vdW": [0.76, 0.61, 0.52, 0.43], "RPBE": [0.56, 0.42, 0.32, 0.24]}, "by_other_methods": {"about": "Enthalpy at 298 K, partly from measurement. The gases and the solid's free atoms are in each method, in Gaussians, with rev-vdW-DF2's vibrations. The atoms condense by their elements' measured enthalpies of sublimation (CRC Handbook, 2000), and a compound forms from its elements in rev-vdW-DF2. It has no spin–orbit coupling, whose lowering of a heavy atom would put deposition further downhill. No rate or simulation uses it. Against the tabulated enthalpies of 12 reductions of gaseous halides and oxides by H₂, the mean absolute error was 0.46 eV (20% of the mean size) in ωB97M-V, 0.55 (23%) in ωB97M(2) and 0.35 (15%) in CCSD(T). So ωB97M-V missed our pass mark (0.5 eV and 15%). On the 26 reactions by which the slabs' methods were checked, the mean absolute error was 0.72 eV (21% of the mean size) in ωB97M-V, 0.85 (25%) in ωB97M(2) and 0.32 (9.4%) in CCSD(T). On the 3 that burn ligands, the mean absolute error was 1.68 eV (2.7% of the mean size) in ωB97M-V, 1.68 (2.7%) in ωB97M(2) and 0.32 (2.1%) in CCSD(T) (on the 1 that gave a value). No scored case had Rh or Ir. The double hybrid ωB97M(2) can break down on Ni and Co complexes: it gives 4.0 eV for Ni(CO)4 → Ni + 4 CO, over twice CCSD(T)'s 1.9. No scored case had Co.", "enthalpy_at_25_°C_eV": {"CCSD(T)": 0.75, "ωB97M-V": -0.64, "ωB97M(2)": 1.24}}}, "doses": [{"dose": "NiCp(NO)", "sum": "NiCp(NO)(g) → Ni(s) + 3/4 CCHCHC* + 1/2 CHCCHC* + 5/4 H2(g) + NO(g)", "steps": [{"step": "NiCp(NO)(g) → NiCp(NO)*", "rev-vdW-DF2": [-2.17, 0.0, 3.8, 3.8, 3.7], "r²SCAN+rVV10": [-2.57, 0.0, 3.8, 3.8, 3.7], "optB88-vdW": [-2.23, 0.0, 3.8, 3.8, 3.7], "RPBE": [-0.56, 0.0, 3.8, 3.8, 3.6]}, {"step": "NiCp(NO)* → Ni(Cp)* + NO*", "rev-vdW-DF2": [-0.26, 0.44, 8.9, 9.7, 10.3], "r²SCAN+rVV10": [-0.06, 0.52, 8.1, 9.1, 9.7], "optB88-vdW": [-0.25, 0.44, 8.9, 9.7, 10.3], "RPBE": [-0.53, 0.38, 9.6, 10.3, 10.8], "bonds_at_the_saddle": "Ni–N 2.29 Å", "log10_prefactor": 13.6}, {"step": "Ni(Cp)* → Ni* + (Cp)*", "rev-vdW-DF2": [0.13, 0.41, 8.2, 8.8, 9.2], "r²SCAN+rVV10": [0.18, 0.49, 7.2, 8.0, 8.6], "optB88-vdW": [0.22, 0.5, 7.1, 7.9, 8.5], "RPBE": [0.79, 1.14, 0.3, 2.3, 3.7], "bonds_at_the_saddle": "Ni–C 2.63 Å", "log10_prefactor": 12.3}, {"step": "(Cp)* → CHCHCHCHCH*", "times": "1/2", "rev-vdW-DF2": [0.52, 0.9, 3.6, 5.2, 6.3], "r²SCAN+rVV10": [0.49, 0.91, 3.6, 5.1, 6.3], "optB88-vdW": [0.61, 0.97, 2.9, 4.6, 5.8], "RPBE": [0.7, 1.02, 2.4, 4.2, 5.4], "bonds_at_the_saddle": "C–C 2.04 Å", "log10_prefactor": 13.2}, {"step": "(Cp)* → cyclo[CCHCHCHCH]* + H*", "times": "1/2", "rev-vdW-DF2": [0.67, 1.19, 2.2, 4.2, 5.6], "r²SCAN+rVV10": [0.68, 1.25, 1.6, 3.7, 5.1], "optB88-vdW": [0.72, 1.24, 1.6, 3.7, 5.2], "RPBE": [0.74, 1.28, 1.2, 3.4, 4.9], "bonds_at_the_saddle": "C–H 1.89 Å", "log10_prefactor": 14.7}, {"step": "cyclo[CCHCHCHCH]* → CHCHCHCHC*", "times": "1/2", "rev-vdW-DF2": [-0.25, 0.58, 7.0, 8.0, 8.7], "r²SCAN+rVV10": [-0.37, 0.61, 6.7, 7.7, 8.5], "optB88-vdW": [-0.23, 0.65, 6.2, 7.4, 8.2], "RPBE": [-0.17, 0.7, 5.7, 6.9, 7.8], "bonds_at_the_saddle": "C–C 1.92 Å", "log10_prefactor": 13.1}, {"step": "CHCHCHCHCH* → CHCHCCHCH* + H*", "times": "1/2", "rev-vdW-DF2": [-0.2, 0.35, 10.6, 11.0, 11.4], "r²SCAN+rVV10": [-0.29, 0.24, 11.8, 12.1, 12.2], "optB88-vdW": [-0.19, 0.39, 10.2, 10.7, 11.1], "RPBE": [-0.16, 0.39, 10.1, 10.7, 11.1], "bonds_at_the_saddle": "C–H 1.65 Å", "log10_prefactor": 14.1}, {"step": "CHCHCCHCH* → CHCHCCHC* + H*", "times": "1/2", "rev-vdW-DF2": [0.1, 0.72, 6.6, 7.8, 8.6], "r²SCAN+rVV10": [0.14, 0.75, 6.3, 7.5, 8.4], "optB88-vdW": [0.15, 0.77, 6.0, 7.3, 8.2], "RPBE": [0.17, 0.8, 5.7, 7.0, 7.9], "bonds_at_the_saddle": "C–H 1.79 Å", "log10_prefactor": 14.1}, {"step": "CHCHCHCHC* → CHCCHCHC* + H*", "times": "1/2", "rev-vdW-DF2": [-0.28, 0.75, 6.7, 7.9, 8.8], "r²SCAN+rVV10": [-0.09, 0.98, 4.2, 5.9, 7.0], "optB88-vdW": [-0.24, 0.76, 6.6, 7.8, 8.6], "RPBE": [-0.29, 0.72, 7.0, 8.2, 9.0], "bonds_at_the_saddle": "C–H 1.52 Å", "log10_prefactor": 14.5}, {"step": "CHCCHCHC* → CCHCHC* + CH*", "times": "1/2", "rev-vdW-DF2": [0.39, 1.11, 1.4, 3.4, 4.8], "r²SCAN+rVV10": [0.41, 1.06, 1.9, 3.8, 5.2], "optB88-vdW": [0.43, 1.18, 0.7, 2.8, 4.3], "RPBE": [0.55, 1.32, -0.8, 1.6, 3.3], "bonds_at_the_saddle": "C–C 1.93 Å", "log10_prefactor": 13.2}, {"step": "CHCHCCHC* → CCHCCHC* + H*", "times": "1/2", "rev-vdW-DF2": [0.12, 0.75, 6.4, 7.6, 8.4], "r²SCAN+rVV10": [0.19, 0.8, 5.8, 7.1, 8.0], "optB88-vdW": [0.17, 0.81, 5.8, 7.1, 8.0], "RPBE": [0.2, 0.84, 5.4, 6.8, 7.8], "bonds_at_the_saddle": "C–H 1.80 Å", "log10_prefactor": 14.2}, {"step": "CCHCCHC* → CCHC* + CHC*", "times": "1/2", "rev-vdW-DF2": [0.48, 1.47, -1.6, 1.1, 3.0], "r²SCAN+rVV10": [0.52, 1.54, -2.3, 0.5, 2.5], "optB88-vdW": [0.52, 1.48, -1.6, 1.1, 2.9], "RPBE": [0.51, 1.53, -2.2, 0.6, 2.6], "bonds_at_the_saddle": "C–C 2.15 Å", "log10_prefactor": 14.0}, {"step": "CCHC* + CH* → CHCCHC*", "times": "1/2", "rev-vdW-DF2": [-0.42, 0.84, 4.1, 5.7, 6.8], "r²SCAN+rVV10": [-0.58, 0.83, 4.2, 5.8, 6.9], "optB88-vdW": [-0.39, 0.88, 3.7, 5.4, 6.5], "RPBE": [-0.42, 0.87, 3.8, 5.5, 6.6], "bonds_at_the_saddle": "C–C 1.93 Å", "log10_prefactor": 13.1}, {"step": "2 CHC* → CCHCHC*", "times": "1/4", "rev-vdW-DF2": [-0.29, 1.1, 1.1, 3.2, 4.6], "r²SCAN+rVV10": [-0.21, 1.11, 1.0, 3.1, 4.5], "optB88-vdW": [-0.34, 1.11, 1.0, 3.1, 4.6], "RPBE": [-0.37, 1.12, 0.9, 3.0, 4.5], "bonds_at_the_saddle": "C–C 1.98 Å", "log10_prefactor": 12.8}, {"step": "NO* → NO(g)", "rev-vdW-DF2": [2.66, 2.66, -10.9, -6.1, -2.8], "r²SCAN+rVV10": [2.56, 2.56, -9.8, -5.2, -2.0], "optB88-vdW": [2.6, 2.6, -10.2, -5.5, -2.3], "RPBE": [1.96, 1.96, -3.5, 0.0, 2.5], "log10_prefactor": 17.3}, {"step": "2 H* → H2*, with no saddle by assumption", "times": "5/4", "note": "Many starts of H2* fell apart as they relaxed on the learned potential PET-MAD, so the simulation lets it split and rejoin with no saddle, beside any path that has one. DFT didn't test that.", "reaction_energy_eV": {"rev-vdW-DF2": 0.82, "r²SCAN+rVV10": 0.85, "optB88-vdW": 0.79, "RPBE": 0.76}}, {"step": "H2* → H2(g)", "times": "5/4", "rev-vdW-DF2": [0.26, 0.26, 11.8, 12.2, 12.4], "r²SCAN+rVV10": [0.35, 0.35, 10.9, 11.4, 11.7], "optB88-vdW": [0.2, 0.2, 12.5, 12.7, 12.9], "RPBE": [0.0, 0.0, 13.0, 13.1, 13.1], "log10_prefactor": 14.4}, {"step": "Ni* → Ni(s)", "reaction_energy_eV": {"rev-vdW-DF2": -1.17, "r²SCAN+rVV10": -1.26, "optB88-vdW": -1.11, "RPBE": -1.05}}]}, {"dose": "H2", "sum": "3/4 CCHCHC* + 1/2 CHCCHC* + 15/4 H2(g) → 5/2 C2H4(g)", "steps": [{"step": "H2(g) → H2*", "times": "15/4", "rev-vdW-DF2": [-0.26, 0.0, 5.8, 5.7, 5.7], "r²SCAN+rVV10": [-0.35, 0.0, 5.8, 5.7, 5.7], "optB88-vdW": [-0.2, 0.0, 5.8, 5.7, 5.7], "RPBE": [0.0, 0.0, 4.2, 4.4, 4.5]}, {"step": "H2* → 2 H*, with no saddle by assumption", "times": "15/4", "note": "Many starts of H2* fell apart as they relaxed on the learned potential PET-MAD, so the simulation lets it split and rejoin with no saddle, beside any path that has one. DFT didn't test that.", "reaction_energy_eV": {"rev-vdW-DF2": -0.82, "r²SCAN+rVV10": -0.85, "optB88-vdW": -0.79, "RPBE": -0.76}}, {"step": "CCHCHC* → 2 CHC*", "times": "5/4", "rev-vdW-DF2": [0.29, 1.38, -0.5, 2.0, 3.8], "r²SCAN+rVV10": [0.21, 1.32, 0.2, 2.5, 4.2], "optB88-vdW": [0.34, 1.45, -1.2, 1.4, 3.3], "RPBE": [0.37, 1.49, -1.6, 1.1, 3.0], "bonds_at_the_saddle": "C–C 1.98 Å", "log10_prefactor": 14.2}, {"step": "CHCCHC* + H* → CH2CCHC*", "times": "1/2", "rev-vdW-DF2": [0.27, 0.85, 4.1, 5.7, 6.9], "r²SCAN+rVV10": [0.3, 0.83, 4.4, 6.0, 7.0], "optB88-vdW": [0.14, 0.87, 3.9, 5.6, 6.7], "RPBE": [0.12, 0.83, 4.4, 6.0, 7.0], "bonds_at_the_saddle": "C–H 1.36 Å", "log10_prefactor": 13.2}, {"step": "CH2CCHC* + H* → CH3CCHC*", "times": "1/2", "rev-vdW-DF2": [0.09, 0.52, 7.6, 8.6, 9.3], "r²SCAN+rVV10": [0.1, 0.52, 7.7, 8.7, 9.4], "optB88-vdW": [0.03, 0.56, 7.3, 8.3, 9.1], "RPBE": [-0.1, 0.51, 7.8, 8.8, 9.5], "bonds_at_the_saddle": "C–H 1.56 Å", "log10_prefactor": 13.2}, {"step": "CH3CCHC* + H* → CH3CHCHC*", "times": "1/2", "rev-vdW-DF2": [-0.01, 0.55, 7.5, 8.6, 9.3], "r²SCAN+rVV10": [0.07, 0.54, 7.6, 8.7, 9.4], "optB88-vdW": [-0.1, 0.56, 7.4, 8.5, 9.2], "RPBE": [-0.2, 0.52, 7.9, 8.9, 9.5], "bonds_at_the_saddle": "C–H 1.64 Å", "log10_prefactor": 13.4}, {"step": "CH3CHCHC* → CH2CHCHC* + H*", "times": "1/2", "rev-vdW-DF2": [-0.34, 0.42, 9.1, 9.7, 10.1], "r²SCAN+rVV10": [-0.47, 0.35, 9.8, 10.3, 10.6], "optB88-vdW": [-0.24, 0.53, 8.0, 8.7, 9.3], "RPBE": [-0.06, 0.62, 7.0, 8.0, 8.6], "bonds_at_the_saddle": "C–H 1.34 Å", "log10_prefactor": 13.4}, {"step": "CH2CHCHC* → CHCHCHC* + H*", "times": "1/2", "rev-vdW-DF2": [0.0, 0.65, 7.4, 8.4, 9.1], "r²SCAN+rVV10": [-0.06, 0.63, 7.6, 8.6, 9.2], "optB88-vdW": [0.1, 0.74, 6.5, 7.7, 8.5], "RPBE": [0.16, 0.76, 6.3, 7.5, 8.3], "bonds_at_the_saddle": "C–H 1.64 Å", "log10_prefactor": 14.1}, {"step": "CHCHCHC* → CCHCHC* + H*", "times": "1/2", "rev-vdW-DF2": [-0.07, 0.52, 8.8, 9.6, 10.2], "r²SCAN+rVV10": [-0.01, 0.53, 8.8, 9.6, 10.2], "optB88-vdW": [-0.05, 0.57, 8.3, 9.2, 9.9], "RPBE": [-0.03, 8.2, 9.1, 9.7], "bonds_at_the_saddle": "C–H 1.60 Å", "log10_prefactor": 14.2}, {"step": "CHC* + H* → C2H2*", "times": "5/2", "rev-vdW-DF2": [-0.31, 0.82, 5.1, 6.6, 7.7], "r²SCAN+rVV10": [-0.29, 0.84, 4.9, 6.5, 7.6], "optB88-vdW": [-0.34, 0.83, 4.9, 6.5, 7.6], "RPBE": [-0.39, 0.85, 4.8, 6.3, 7.5], "bonds_at_the_saddle": "C–H 1.77 Å", "log10_prefactor": 13.8}, {"step": "C2H2* + H* → CH2CH*", "times": "5/2", "rev-vdW-DF2": [0.68, 0.93, 3.0, 4.7, 6.0], "r²SCAN+rVV10": [0.66, 0.91, 3.1, 4.8, 6.0], "optB88-vdW": [0.93, 3.0, 4.7, 6.0], "RPBE": [0.53, 0.88, 3.4, 5.1, 6.3], "bonds_at_the_saddle": "C–H 1.27 Å", "log10_prefactor": 12.9}, {"step": "CH2CH* + H* → C2H4*", "times": "5/2", "rev-vdW-DF2": [-0.02, 0.58, 7.2, 8.3, 9.1], "r²SCAN+rVV10": [-0.04, 0.58, 7.2, 8.4, 9.1], "optB88-vdW": [-0.08, 0.58, 7.1, 8.3, 9.1], "RPBE": [-0.13, 0.57, 7.3, 8.4, 9.2], "bonds_at_the_saddle": "C–H 1.75 Å", "log10_prefactor": 13.4}, {"step": "C2H4* → C2H4(g)", "times": "5/2", "rev-vdW-DF2": [1.1, 1.1, 5.0, 7.0, 8.3], "r²SCAN+rVV10": [1.29, 1.29, 3.0, 5.3, 6.9], "optB88-vdW": [1.01, 1.01, 5.9, 7.8, 9.0], "RPBE": [0.24, 0.24, 13.0, 13.1, 13.1], "log10_prefactor": 16.7}]}]}, "competing_reactions": {"fastest_steps_of_each_reactant_and_ligand": {"NiCp(NO)*": [{"step": "NiCp(NO)* → Ni(Cp)* + NO*", "values": "as above"}, {"step": "NiCp(NO)* → Ni(NO)* + (Cp)*", "note": "Its top isn't a converged saddle, but is held where a learned potential's was.", "rev-vdW-DF2": [-0.12, 6.8, 7.7, 8.4], "r²SCAN+rVV10": [-0.04, 0.76, 5.0, 6.3, 7.1], "optB88-vdW": [-0.01, 0.73, 5.3, 6.5, 7.3], "RPBE": [0.45, 1.37, -1.5, 0.9, 2.6], "log10_prefactor": 12.9}, {"step": "NiCp(NO)* → Ni(cyclo[CCHCHCHCH])(NO)* + H*", "rev-vdW-DF2": [-0.58, 0.76, 6.3, 7.5, 8.3], "r²SCAN+rVV10": [-0.47, 0.86, 5.3, 6.6, 7.6], "optB88-vdW": [-0.4, 0.89, 5.0, 6.4, 7.4], "RPBE": [0.21, 1.11, 2.7, 4.4, 5.7], "bonds_at_the_saddle": "C–H 1.61 Å", "log10_prefactor": 14.2}, {"step": "NiCp(NO)* → NiCp(NO)(g)", "rev-vdW-DF2": [2.17, 2.17, -5.4, -1.5, 1.2], "r²SCAN+rVV10": [2.57, 2.57, -9.6, -5.0, -1.7], "optB88-vdW": [2.23, 2.23, -6.1, -2.0, 0.8], "RPBE": [0.56, 0.56, 11.8, 12.7, 13.1], "log10_prefactor": 17.6}], "H2*": [{"step": "H2* → 2 H*", "rev-vdW-DF2": [-0.82, 0.07, 13.0, 13.1, 13.1], "r²SCAN+rVV10": [-0.85, 0.07, 13.0, 13.1, 13.1], "optB88-vdW": [-0.79, 0.1, 12.8, 12.9, 12.9], "RPBE": [-0.76, 0.09, 12.9, 13.0, 13.0], "bonds_at_the_saddle": "H–H 1.13 Å", "log10_prefactor": 13.7}, {"step": "H2* → H2(g)", "values": "as above"}], "(Cp)*": [{"step": "(Cp)* → CHCHCHCHCH*", "values": "as above"}, {"step": "(Cp)* → cyclo[CCHCHCHCH]* + H*", "values": "as above"}], "NO*": [{"step": "NO* → N* + O*", "rev-vdW-DF2": [-1.03, 1.33, -0.9, 1.5, 3.2], "r²SCAN+rVV10": [-1.31, 1.22, 0.2, 2.4, 4.0], "optB88-vdW": [-1.06, 1.3, -0.6, 1.7, 3.4], "RPBE": [-0.76, 1.55, -3.2, -0.5, 1.5], "bonds_at_the_saddle": "N–O 1.67 Å", "log10_prefactor": 13.1}, {"step": "NO* → NO(g)", "values": "as above"}]}, "the_precursor_alone": {"about": "One dose and purge of the precursor on the clean face at 400 °C, in rev-vdW-DF2's simulation.", "gases_given_off_less_taken_up_per_nm2": {"H2(g)": 4.8, "NiCp(NO)(g)": -3.5, "NO(g)": 3.5, "C2H2(g)": 0.11, "CO(g)": 0.035, "N2(g)": 0.014, "CpH(g)": 0.0079}, "left_on_each_nm2": {"CCHCHC*": 1.8, "CCHCCHC*": 0.94, "CCHC*": 0.83, "CHCCHC*": 0.72}, "one_of_its_routes": "NiCp(NO)(g) → Ni(s) + CCHCCHC* + 3/2 H2(g) + NO(g)", "steps": [{"step": "NiCp(NO)(g) → NiCp(NO)*", "values": "as above"}, {"step": "NiCp(NO)* → Ni(Cp)* + NO*", "values": "as above"}, {"step": "Ni(Cp)* → Ni* + (Cp)*", "values": "as above"}, {"step": "(Cp)* → CHCHCHCHCH*", "values": "as above"}, {"step": "CHCHCHCHCH* → CHCHCCHCH* + H*", "values": "as above"}, {"step": "CHCHCCHCH* → CHCHCCHC* + H*", "values": "as above"}, {"step": "CHCHCCHC* → CCHCCHC* + H*", "values": "as above"}, {"step": "NO* → NO(g)", "values": "as above"}, {"step": "2 H* → H2*, with no saddle by assumption", "times": "3/2", "values": "as above"}, {"step": "H2* → H2(g)", "times": "3/2", "values": "as above"}, {"step": "Ni* → Ni(s)", "values": "as above"}]}, "by_thermodynamics": {"about": "Each reactant's most favourable overall reaction by itself or with the film, whatever its rate, among the calculated solids and this network's gases, by rev-vdW-DF2's free energy at 300 °C.", "NiCp(NO)": {"reaction": "NiCp(NO)(g) → Ni(s) + 13/4 C(s) + 1/2 CO2(g) + 1/2 N2(g) + 5/4 CH4(g)", "electronic energy, and free energy at 200, 300 and 400 °C with each gas at 1 bar, in eV": {"rev-vdW-DF2": [-4.15, -4.89, -5.03, -5.16], "r²SCAN+rVV10": [-4.46, -5.2, -5.34, -5.47], "optB88-vdW": [-4.29, -5.02, -5.16, -5.29], "RPBE": [-3.62, -4.35, -4.49, -4.63]}, "agreement": "The functionals agree on the sign at 300 °C, where they differ by up to 0.85 eV, or 17% of its mean size."}, "H2": "none"}, "decomposition_in_the_gas": {"method": "Single points in Gaussian bases in our DFT code, on PBE0-D3(BJ) structures, for the single steps that a search with the learned potential OrbMol-v2 found likeliest. Saddles have transition-state theory's rates, and bonds that break without one a ceiling, from rejoining at every collision. The rates are for 10 Pa of the vapour in 100 Pa of N2, and are forward ones alone, so less is lost where the products rejoin. Surfaces, chains and routes of several steps aren't counted, and can be far faster. Against 5 measured rates of silanes' and aluminium alkyls' eliminations at high pressure, the rates were off by a mean factor of 18.1 in ωB97M-V, 19.8 in PBE0-D3(BJ) and 86.0 in r²SCAN-D4. As free-energy barriers, in ωB97M-V, 8 differences between them of over 0.2 eV (0.68 on average) were 29% off, and 100% had the right sign. So ωB97M-V missed our pass mark (tenfold, with differences under 50% off and 85% right in sign). No transition metal's rate was checked, nor the slowing at low pressure. These rates aren't in the simulation.", "NiCp(NO)": {"fastest_at_400_°C": "NiCp(NO) → NiCp + NO", "doubts": ["Some of these results are doubtful; see the notes after them."], "log10 of a ceiling on the calculated channels' forward rate per second at 200, 300 and 400 °C": {"ωB97M-V": [-5.5, -1.3, 1.3], "PBE0-D3(BJ)": [-10.2, -5.0, -1.4], "r²SCAN-D4": [-22.2, -14.8, -9.7], "ωB97M(2)": [-17.9, -11.3, -6.7], "CCSD(T)": [-17.3, -10.8, -6.3]}, "notes_on_the_results": {"doubts": ["ωB97M-V's energy of NiCp(NO) → NiCp + NO is 108 kJ/mol below CCSD(T)'s 351 (both electronic), so the main value is unsure."]}}, "H2": {"fastest_at_400_°C": "H2 → 2 H", "log10 of a ceiling on the calculated channels' forward rate per second at 200, 300 and 400 °C": {"ωB97M-V": [-39.8, -31.6, -25.8], "PBE0-D3(BJ)": [-38.0, -30.1, -24.5], "r²SCAN-D4": [-39.4, -31.3, -25.6], "ωB97M(2)": [-39.8, -31.6, -25.8], "CCSD(T)": [-40.2, -31.9, -26.1]}}}}, "simulated_growth": {"about": "Simulated every 25 °C. Growth is the metal's atoms a nm² in the last cycle, and counts from 0.15. It's unlimited, as in chemical vapour deposition, if it's over 30 or if a dose of the precursor by itself still deposits over a quarter as much after 200 to 1,900 s of it, on the shared steps, which lack any traps or routes that this cycle's add. That deposit may then still be changing, by tenfold or more. What one reactant deposits otherwise is named at about that share, and etching is a net loss of the metal. Such rates assume an endless supply of gas. Self-limited growth needn't be saturated, since the cycle may clear the residues that stop a reactant by itself. A window is where growth is self-limited, the metal's share of the deposit is within 9 at.% of the film's, the precursor doesn't go on depositing with its residues, and no foreign solid is named. One is named only if it's favoured at the end of every dose (in unlimited growth, of the precursor's), among the elements and the incomplete set of compounds, nearly all binary, that were calculated. The face also has to hold over one atom a nm² of each of its foreign elements, even if only in whole ligands, so a solid may be favoured within a window too. Of several, the one that gains most for each of its atoms is named, though another may be more stable. All four functionals put every checked deposition from a halide, a carbonyl or RuO4 too far uphill, by about half of its enthalpy's mean size, so a lack of growth, or etching, may be false even where they agree.", "doubt": "With no Hubbard U, rev-vdW-DF2 forms NiO from its elements with a static energy of -1.50 eV, 40% less in size than r²SCAN+rVV10's -2.51, so it may miss an oxide. The precursor's carbon has no sink in the model's main runs, so any that stays shuts the face, and limits the growth by assumption. A lack of deposition by the precursor alone, or a window's upper end, is therefore no sign that it's stable. In the other limit, if its carbon can also become graphite with no barrier, which may be too easy, the precursor alone first goes on depositing at 300 °C in rev-vdW-DF2. Only bare C atoms and chains become graphite, so any other fragments can jam the face, and delay that by over 100 K.", "rev-vdW-DF2": {"outcomes": {"50 to 75 °C": "no growth of Ni", "100 °C": "no growth of Ni, with solid Ni3N (which is unstable to its elements at 300 °C, and so stands for an impure film) favoured", "125 °C": "no growth of Ni", "150 to 175 °C": "no growth of Ni, with solid C favoured", "200 °C": "no growth of Ni", "225 to 250 °C": "self-limited growth, with solid C favoured", "275 to 575 °C": "self-limited growth", "600 to 650 °C": "self-limited growth; the precursor by itself deposits more if its residues can form Ni3C (which is unstable to its elements at 300 °C, and so stands for an impure film)"}, "°C": [100, 150, 200, 250, 300, 350, 400], "Ni in a cycle": [0, 0, 0.035, 2.4, 3.0, 3.5, 3.5], "Ni from the precursor alone, with no sink for its carbon": [0, 0, 0, 0, 0, 0, 0.005], "Ni from the precursor alone, if its residues can form solids, and its carbon graphite, with no barrier": [0, 0, 0, 0.007, 2.0, 4.2, 8.6], "still_changing_in_the_last_cycle": "175 °C", "earlier_cycles_that_did_grow_where_the_last_doesn't,_if_ten_or_more": {"100 °C": 10, "200 °C": 21}, "C left in broken ligands by its first dose": [7.3, 8.4, 10, 12, 14, 17, 17], "at_200_°C_where_the_cycles_give_no_growth": {"left_on_each_nm2": {"NO*": 9.2, "N*": 0.11}, "most_limiting_step": "NO* → N* + O*, in the dose and purge of H2. Its barrier on the bare face is 1.33 eV. Made ten times faster both ways, it raises the growth a few cycles later from 0.035 to 0.14, the most of 14 tried that pile up no residue. Over the last 20 of 200 more cycles the mean growth is 0.29 with that haste, and 0.035 without."}}, "r²SCAN+rVV10": {"outcomes": {"50 to 125 °C": "no growth of Ni, with solid NiO favoured", "150 °C": "no growth of Ni", "175 to 225 °C": "self-limited growth, with solid C favoured", "250 to 525 °C": "self-limited growth", "550 to 650 °C": "self-limited growth; the precursor by itself deposits more if its residues can form Ni3C (which is unstable to its elements at 300 °C, and so stands for an impure film)"}, "°C": [100, 150, 200, 250, 300, 350, 400], "Ni in a cycle": [0, 2.3, 3.9, 4.7, 3.8, 3.6], "Ni from the precursor alone, with no sink for its carbon": [0, 0, 0.0073, 0, 0, 0, 0.0079], "Ni from the precursor alone, if its residues can form solids, and its carbon graphite, with no barrier": [0, 0, 0.0084, 0, 4.9, 4.8, 15], "earlier_cycles_that_did_grow_where_the_last_doesn't,_if_ten_or_more": {"150 °C": 17}, "C left in broken ligands by its first dose": [7.8, 7.5, 8.3, 11, 18, 18, 18], "at_150_°C_where_the_cycles_give_no_growth": {"left_on_each_nm2": {"NO*": 8.7, "NH*": 0.15, "H*": 0.11, "CCHCCHC*": 0.066}, "most_limiting_step": "None was confirmed. Making NH2* + OH* → NH3* + O* ten times faster both ways raises the growth a few cycles later from 0.13 to 0.21, the most of 12 tried that pile up no residue, but that gain fades. Over the last 20 of 200 more cycles the mean growth is 0.2 with that haste, and 0.13 without. No other step was followed so long."}}, "optB88-vdW": {"outcomes": {"50 to 75 °C": "no growth of Ni", "100 to 125 °C": "no growth of Ni, with solid Ni3N (which is unstable to its elements at 300 °C, and so stands for an impure film) favoured", "150 °C": "no growth of Ni", "175 °C": "no growth of Ni, with solid C favoured", "200 °C": "no growth of Ni", "225 °C": "self-limited growth", "250 °C": "self-limited growth, with solid C favoured", "275 to 575 °C": "self-limited growth", "600 to 650 °C": "self-limited growth; the precursor by itself deposits more if its residues can form Ni3C (which is unstable to its elements at 300 °C, and so stands for an impure film)"}, "°C": [100, 150, 200, 250, 300, 350, 400], "Ni in a cycle": [0, 0, 0.12, 2.0, 3.4, 3.6, 3.6], "Ni from the precursor alone, with no sink for its carbon": [0, 0, 0, 0, 0, 0, 0], "Ni from the precursor alone, if its residues can form solids, and its carbon graphite, with no barrier": [0, 0, 0, 0, 0.023, 4.1, 7.9], "earlier_cycles_that_did_grow_where_the_last_doesn't,_if_ten_or_more": {"50 °C": 13, "75 °C": 10, "100 °C": 10, "125 °C": 13, "150 °C": 12, "175 °C": 10, "200 °C": 24}, "C left in broken ligands by its first dose": [7.5, 9.2, 11, 12, 16, 18, 18], "at_200_°C_where_the_cycles_give_no_growth": {"left_on_each_nm2": {"NO*": 8.1, "N*": 0.5, "CCHCHC*": 0.15, "O*": 0.075}, "most_limiting_step": "NO* → N* + O*, in the dose and purge of H2. Its barrier on the bare face is 1.30 eV. Made ten times faster both ways, it raises the growth a few cycles later from 0.12 to 0.46, the most of 14 tried that pile up no residue. Over the last 20 of 200 more cycles the mean growth is 0.65 with that haste, and 0.12 without."}}, "RPBE": {"outcomes": {"50 to 200 °C": "no growth of Ni", "225 to 650 °C": "self-limited growth"}, "°C": [100, 150, 200, 250, 300, 350, 400], "Ni in a cycle": [0.0057, 0.0085, 0.086, 0.51, 1.3, 2.1, 2.9], "Ni from the precursor alone, with no sink for its carbon": [0.0054, 0, 0, 0, 0, 0.018, 0.01], "the same if its residues can form solids": [0.0054, 0, 0, 0.013, 0, 0.028, 0.25], "Ni from the precursor alone, if its residues can form solids, and its carbon graphite, with no barrier": [0.0054, 0, 0.021, 0.036, 0.24, 1.7, 7.5], "C left in broken ligands by its first dose": [0.032, 0.86, 4.3, 4.9, 6.8, 9.4, 8.8], "at_200_°C_where_the_cycles_give_no_growth": {"left_on_each_nm2": {"NO*": 1.8, "N*": 1.3, "CHCCHCHC*": 0.052}, "most_limiting_step": "NO* → NO(g), in the dose and purge of H2. Its barrier on the bare face is 1.96 eV. Made ten times faster both ways, it raises the growth a few cycles later from 0.085 to 0.26, the most of 18 tried that pile up no residue. Over the last 20 of 200 more cycles the mean growth is 0.24 with that haste, and 0.076 without."}}, "rev-vdW-DF2, if every adsorbate crowds every other": {"50 °C": "no growth of Ni, with solid Ni3N (which is unstable to its elements at 300 °C, and so stands for an impure film) favoured", "75 °C": "no growth of Ni", "100 to 200 °C": "no growth of Ni, with solid Ni3N (which is unstable to its elements at 300 °C, and so stands for an impure film) favoured", "225 °C": "self-limited growth", "250 °C": "self-limited growth, with solid C favoured", "275 to 625 °C": "self-limited growth", "650 °C": "self-limited growth; the precursor by itself deposits more if its residues can form Ni3C (which is unstable to its elements at 300 °C, and so stands for an impure film)"}}, "one_simulated_cycle": {"about": "Cycle 3 of rev-vdW-DF2's simulation at 350 °C, on each nm². Only the largest amounts are given.", "doses": [{"dose": "NiCp(NO)", "gases_given_off_less_taken_up": {"H2(g)": 4.7, "NiCp(NO)(g)": -3.5, "NO(g)": 3.5, "C2H2(g)": 0.033, "CpH(g)": 0.027, "CO(g)": 0.011}, "left_after_its_purge": {"CHCCHC*": 1.6, "CCHCHC*": 1.2, "CCHCCHC*": 0.89, "CCHC*": 0.52}}, {"dose": "H2", "gases_given_off_less_taken_up": {"H2(g)": -17, "C2H4(g)": 5.2, "CH4(g)": 4.7, "CpH(g)": 0.45}, "left_after_its_purge": {}}]}, "simulated_window_up_to_400_°C": {"rev-vdW-DF2": "275 to 400 °C", "r²SCAN+rVV10": "250 to 400 °C", "optB88-vdW": "225 and 275 to 400 °C", "RPBE": "225 to 400 °C", "agreement": "All have one, and share 275 to 400 °C.", "rev-vdW-DF2, if every adsorbate crowds every other": "225 and 275 to 400 °C", "what the precursor's own deposition leaves of each window if its carbon can also become graphite with no barrier": {"rev-vdW-DF2": "275 °C", "r²SCAN+rVV10": "250 °C", "optB88-vdW": "225 and 275 to 300 °C", "RPBE": "225 to 300 °C"}, "caveat": "Within rev-vdW-DF2's window, a long dose of the precursor by itself favours solid C. It might go on decomposing on that solid, which the model can't show, so a real window may end far lower.", "solids_within_a_cycle": "At 350 °C rev-vdW-DF2 favours solid C after NiCp(NO), by 1.21 eV an atom. The model keeps such atoms on top, for another dose to remove, so a real film may be less pure, or that solid.", "self-limited growth, without the window's other conditions": {"rev-vdW-DF2": "225 to 400 °C", "r²SCAN+rVV10": "175 to 400 °C", "optB88-vdW": "225 to 400 °C", "RPBE": "225 to 400 °C"}}}